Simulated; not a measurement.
{"conductor": "ScAl (CsCl type)", "space_group": "Pm-3m (221)", "shape": "a free-standing (110) film", "atoms_in_the_bare_cut's_repeat": "Al17Sc17", "nominal_thickness_nm_at_r²SCAN's_lattice": 4.06, "series": ["The (110) films of ScAl (CsCl type)"], "about": "The ballistic conductance counts the channels that are open along the current, with the atoms at rest. It's the most that this perfect periodic structure could pass, with ideal contacts, and isn't a resistivity: a real line conducts far less once it's longer than a mean free path, and roughness can scatter its surface's states most.", "method": "Plane-wave PAW DFT in VASP, in r²SCAN, PBEsol and RPBE, at 450 eV, with the datasets Al and Sc_sv, about 15 Å of vacuum and no dipole correction. The structure is r²SCAN's, and in PBEsol and RPBE it's scaled evenly to that method's own bulk volume, without being relaxed again. The self-consistent run, which gives the work function, has a Gaussian smearing of 0.06 eV, and k-points that span 60 Å or more. In its fixed potential we took the bands and their slopes at 280 k-points in r²SCAN. Our own script then continued each level linearly across its cell of that mesh, found the chemical potential at 300 K, and averaged the number of open channels over the electrons' energies. The bulk's values are calculated likewise, along the same direction. The nominal thickness is that of a layer that holds the conductor's atoms at the bulk's mean volume for an atom. The excess energy is at 0 K, over as much of the bulk crystal as its atoms make. 1 fΩ m² is 10⁻¹⁵ Ω m², and one quantum is 77.5 µS.", "structure_found_by": "It's a flat cut through the crystal. It keeps r²SCAN's bulk lattice along its plane, in the shortest repeat. PBEsol relaxed all its atoms, both as cut and from a shaken start with no symmetry. The shaken one ended 0.027 eV lower, and r²SCAN then relaxed that. Longer repeats and other packings weren't searched, so it needn't be the lowest form, and a real film might reconstruct or break up. r²SCAN's relaxation has 0.1 eV of smearing, and k-points that span 40 Å or more. With those it also tried a start with parallel moments and one with mixed signs. No moment of 0.1 μB stayed that lowers the cell by 3 meV, so the final runs start with no spin.", "tests": "Our sums gave free electrons' exact conductance within 1% in one, two and three dimensions, but they can miscount at a node or a small gap, usually upwards, unless the mesh there is very fine. Several metals' bulk conductances are within about 1% of those that a second code, our DFT code, gave by another method, and CoSi's and CuAl2's within 3%. A finer mesh moved most tested bulks' by at most about 1%. In seven films, of Cu, Ru, Mo, NiAl, MoP, CoSi and NbAs, a cutoff of 600 eV, 5 Å more vacuum, denser k-points or a finer mesh for the bands moved r²SCAN's conductance by at most 1.1%, its excess energy by 0.4% and its work function by 0.03 eV (0.7%). ", "lab_check": "The conductance hasn't been checked against measurements. The work functions missed our check, on 24 clean faces of ten elements, in films of 1.5 nm or more, against Derry, Kern and Worth's recommended values (as arXiv:1902.07811 quotes them). On average r²SCAN's were 0.28 eV (5.9%) off, PBEsol's 0.20 eV (4.2%) and RPBE's 0.41 eV (8.7%), mostly too low, where our mark was 5%. Their changes between faces were 38 to 43% off, against a mark of 35%, though about 89% had the right sign.", "results": {"r²SCAN": {"ballistic_conductance_along": {"[001]": {"in_quanta_of_2e2_over_h_per_nm_of_width": 19.3, "per_area_of_the_cross_section_per_fOhm_m2": 0.369, "the_bulk's_per_fOhm_m2": 0.379, "over_the_bulk's": 0.972, "quanta_with_the_chemical_potential_shifted_by_eV": {"-0.2": 19.5, "-0.1": 19.2, "+0.1": 18.9, "+0.2": 19.8}, "conductivity_over_the_bulk's_if_all_states_had_one_lifetime": 0.882}, "[1-10]": {"in_quanta_of_2e2_over_h_per_nm_of_width": 18.8, "per_area_of_the_cross_section_per_fOhm_m2": 0.36, "the_bulk's_per_fOhm_m2": 0.387, "over_the_bulk's": 0.931, "quanta_with_the_chemical_potential_shifted_by_eV": {"-0.2": 19.2, "-0.1": 18.7, "+0.1": 18.9, "+0.2": 20.7}, "conductivity_over_the_bulk's_if_all_states_had_one_lifetime": 0.792}}, "density_of_states_at_the_chemical_potential_per_eV_and_atom_of_the_conductor": 0.405, "the_bulk's_density_of_states": 0.358, "work_function_eV": 3.69, "excess_energy_eV_per_atom": 0.08, "excess_energy_per_nominal_surface_J_m2": 1.35}, "PBEsol": {"lengths_scaled_by": 0.992, "ballistic_conductance_along": {"[001]": {"in_quanta_of_2e2_over_h_per_nm_of_width": 18.9, "per_area_of_the_cross_section_per_fOhm_m2": 0.365, "the_bulk's_per_fOhm_m2": 0.372, "over_the_bulk's": 0.98, "quanta_with_the_chemical_potential_shifted_by_eV": {"-0.2": 19.4, "-0.1": 18.9, "+0.1": 18.6, "+0.2": 20.2}, "conductivity_over_the_bulk's_if_all_states_had_one_lifetime": 0.888}, "[1-10]": {"in_quanta_of_2e2_over_h_per_nm_of_width": 18.5, "per_area_of_the_cross_section_per_fOhm_m2": 0.356, "the_bulk's_per_fOhm_m2": 0.381, "over_the_bulk's": 0.933, "quanta_with_the_chemical_potential_shifted_by_eV": {"-0.2": 19.2, "-0.1": 18.4, "+0.1": 18.5, "+0.2": 20.5}, "conductivity_over_the_bulk's_if_all_states_had_one_lifetime": 0.788}}, "density_of_states_at_the_chemical_potential_per_eV_and_atom_of_the_conductor": 0.433, "the_bulk's_density_of_states": 0.38, "work_function_eV": 3.73, "excess_energy_eV_per_atom": 0.084, "excess_energy_per_nominal_surface_J_m2": 1.44}, "RPBE": {"lengths_scaled_by": 1.011, "ballistic_conductance_along": {"[001]": {"in_quanta_of_2e2_over_h_per_nm_of_width": 19.5, "per_area_of_the_cross_section_per_fOhm_m2": 0.369, "the_bulk's_per_fOhm_m2": 0.379, "over_the_bulk's": 0.973, "quanta_with_the_chemical_potential_shifted_by_eV": {"-0.2": 20.0, "-0.1": 19.3, "+0.1": 19.5, "+0.2": 21.5}, "conductivity_over_the_bulk's_if_all_states_had_one_lifetime": 0.881}, "[1-10]": {"in_quanta_of_2e2_over_h_per_nm_of_width": 19.0, "per_area_of_the_cross_section_per_fOhm_m2": 0.358, "the_bulk's_per_fOhm_m2": 0.388, "over_the_bulk's": 0.924, "quanta_with_the_chemical_potential_shifted_by_eV": {"-0.2": 19.8, "-0.1": 18.8, "+0.1": 19.6, "+0.2": 22.1}, "conductivity_over_the_bulk's_if_all_states_had_one_lifetime": 0.772}}, "density_of_states_at_the_chemical_potential_per_eV_and_atom_of_the_conductor": 0.461, "the_bulk's_density_of_states": 0.407, "work_function_eV": 3.53, "excess_energy_eV_per_atom": 0.069, "excess_energy_per_nominal_surface_J_m2": 1.14}}, "agreement_on_the_conductance_per_area": {"[001]": {"range_across_methods_as_percent_of_their_mean": 1, "it_is": "within 3% of the bulk's in at least one method"}, "[1-10]": {"range_across_methods_as_percent_of_their_mean": 1, "it_is": "below the bulk's in every method"}}, "inside_the_film": {"about": "In r²SCAN. The shares of the conductance along [001] weigh each state by its projections on the atoms' spheres, which favour d orbitals.", "layers": 17, "spacings_of_the_top_layers_in_the_bulk_and_here_A": [[2.385, 2.391], [2.385, 2.44], [2.385, 2.366]], "percent_of_the_conductance_by_layer_from_the_top": [["AlSc", 6.9], ["AlSc", 7.3], ["AlSc", 5.6], ["AlSc", 4.6], ["AlSc", 5.4], ["AlSc", 5.6], ["AlSc", 5.9], ["AlSc", 5.8], ["AlSc", 5.7], ["AlSc", 5.8], ["AlSc", 5.9], ["AlSc", 5.7], ["AlSc", 5.4], ["AlSc", 4.6], ["AlSc", 5.6], ["AlSc", 7.3], ["AlSc", 6.9]], "surface_states": {"about": "States with over three quarters of their weight within 5 Å of the outermost atoms. We haven't tested which of them are topological.", "percent_of_the_conductance": 23, "percent_of_the_atoms_that_lie_there": 29}}, "structure_in_r²SCAN": {"repeat_A": [[3.3735, 0.0, 0.0], [0.0, 4.7708, 0.0]], "currents'_directions": {"[001]": [1.0, 0.0, 0.0], "[1-10]": [0.0, 1.0, 0.0]}, "atoms_A": [["Al", 3.37, 2.079, 7.624], ["Sc", 1.683, -0.255, 7.366], ["Al", 3.37, 0.148, 9.752], ["Sc", 1.683, 2.509, 10.02], ["Al", 3.37, 2.459, 12.404], ["Sc", 1.683, 0.069, 12.246], ["Al", 3.37, 0.029, 14.637], ["Sc", 1.683, 2.419, 14.745], ["Al", 3.37, 2.431, 17.124], ["Sc", 1.683, 0.043, 17.049], ["Al", 3.369, 0.014, 19.437], ["Sc", 1.683, 2.401, 19.486], ["Al", 3.369, 2.4, 21.861], ["Sc", 1.683, 0.014, 21.833], ["Al", 3.37, 0.013, 24.218], ["Sc", 1.683, 2.398, 24.231], ["Al", 3.37, 2.396, 26.605], ["Sc", 1.683, 0.011, 26.605], ["Al", 3.369, 0.015, 28.991], ["Sc", 1.682, 2.4, 28.979], ["Al", 3.369, 2.408, 31.35], ["Sc", 1.683, 0.022, 31.377], ["Al", 3.369, 0.024, 33.773], ["Sc", 1.682, 2.411, 33.725], ["Al", 3.369, 2.444, 36.088], ["Sc", 1.683, 0.056, 36.161], ["Al", 3.369, 0.044, 38.573], ["Sc", 1.682, 2.433, 38.465], ["Al", 3.369, 2.459, 40.807], ["Sc", 1.683, 0.07, 40.964], ["Al", 3.37, 0.149, 43.459], ["Sc", 1.683, 2.511, 43.192], ["Al", 3.369, 2.078, 45.587], ["Sc", 1.682, -0.256, 45.845]]}, "run_times": ["r²SCAN relaxation of a bulk crystal, in VASP, 2 runs (2 atoms): 13 to 19 s each on 16 vCPUs (AMD EPYC, Intel Xeon).", "r²SCAN bands of a bulk crystal, in VASP (2 atoms): 175 s on 16 vCPUs (Intel Xeon).", "PBEsol relaxation of a bulk crystal, in VASP, 2 runs (2 atoms): 6 to 12 s each on 16 vCPUs (AMD EPYC, Intel Xeon).", "PBEsol bands of a bulk crystal, in VASP (2 atoms): 83 s on 16 vCPUs (AMD EPYC).", "RPBE relaxation of a bulk crystal, in VASP, 2 runs (2 atoms): 6 to 14 s each on 16 vCPUs (AMD EPYC, Intel Xeon).", "RPBE bands of a bulk crystal, in VASP (2 atoms): 83 s on 16 vCPUs (Intel Xeon).", "PBEsol relaxation of a film, in VASP, 2 runs (34 atoms): 1,816 to 6,426 s each on 32 vCPUs (AMD EPYC, Intel Xeon).", "r²SCAN relaxation of a film, in VASP (34 atoms): 25,679 s on 32 vCPUs (AMD EPYC).", "r²SCAN single point of a film, in VASP, 2 runs (34 atoms): 17,156 to 21,602 s each on 32 vCPUs (AMD EPYC, Intel Xeon).", "r²SCAN bands of a film, in VASP (34 atoms): 15,741 s on 32 vCPUs (AMD EPYC).", "r²SCAN single point of a bulk crystal, in VASP (2 atoms): 79 s on 16 vCPUs (Intel Xeon).", "PBEsol bands of a film, in VASP (34 atoms): 5,803 s on 32 vCPUs (Intel Xeon).", "PBEsol single point of a bulk crystal, in VASP (2 atoms): 34 s on 16 vCPUs (AMD EPYC).", "RPBE bands of a film, in VASP (34 atoms): 8,564 s on 32 vCPUs (AMD EPYC).", "RPBE single point of a bulk crystal, in VASP (2 atoms): 24 s on 16 vCPUs (AMD EPYC)."]}